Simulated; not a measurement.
{"formula": "NiRh2B2", "space_group": "C2/c", "property": "plasma frequency and Fermi velocity", "method": {"name": "r²SCAN", "program": "The DFT code and BoltzTraP2 26.3.1", "known_error": "In our tests on 28 metals, its plasma frequencies missed the measured ones by 13% in the median and were mostly too high, most of all in the magnets Fe and FeSn, at 1.7 and 2.6 times the measured."}, "notes": ["BoltzTraP2 interpolated the bands from 1581 irreducible k-points. The sums over the Fermi surface are at 300 K, without spin–orbit coupling. The plasma frequency is Drude's, unscreened. All electrons are taken to have one mean free path λ, which isn't calculated. Correlations that make electrons heavier are left out."], "structure": {"cell": {"a": 7.879, "b": 4.836, "c": 5.42, "beta": 104.75}, "sites": [["Ni", "4e", 0, 0.073, 0.25], ["Rh", "8f", 0.157, 0.3879, 0.6519], ["B", "8f", 0.1383, 0.1995, 0.0033]], "relaxed_in": "r²SCAN", "starting_structure": "a calculated one from the Alexandria database"}, "values": {"plasma_frequency_eV": 3.74, "rms_fermi_velocity_1e5_m_per_s": 3.12, "resistivity_times_mean_free_path_1e-16_ohm_m2": 11.9, "lowest_plasma_frequency_eV": 3.15, "highest_plasma_frequency_eV": 4.53, "resistivity_times_mean_free_path_along_best_axis_1e-16_ohm_m2": 8.76, "resistivity_times_mean_free_path_along_worst_axis_1e-16_ohm_m2": 16.8}, "ground_state": {"method": "r²SCAN", "program": "dft", "energy_above_hull_meV_per_atom": 58, "magnetic_order": "none"}, "notes_on_the_results": {"notes": ["The plasma frequency is 4.53 eV at 4° from the normal to the bc plane, 3.38 along b and 3.15 at 4° from c, with a root mean square of 3.74. On their own k-mesh, these sums have 0.55 states per eV and atom at the Fermi level.", "The resistivity times λ is 8.76 × 10⁻¹⁶ Ω m² at 7° from the normal to the bc plane, 12.8 along b and 16.8 at 7° from c, with a harmonic mean of 11.9."]}, "run_times": {"this_property": ["r²SCAN single point with band energies, 6 runs (10 atoms, 486 k-points): from 8 s (bands at 207 k-points) to 16 s (bands at 320 k-points) on 16 vCPUs (AMD EPYC), summing to 75 s.", "BoltzTraP2, band interpolation and Boltzmann transport, 3 runs (10 atoms, 6 bands): from 3 s (207 irreducible k-points) to 10 s (1,581 irreducible k-points) on 4 vCPUs (AMD EPYC), summing to 16 s.", "Together these used 21 vCPU-minutes."]}}